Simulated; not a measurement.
{"formula": "SrMgP3O2N5", "space_group": "P2_1/c", "property": "point defect", "of": {"defect": "N on O's site", "site": ["O", "4e", 0.2125, 0.0917, 0.1298]}, "method": {"name": "r²SCAN supercell at one k-point, searched from several starting structures in PBEsol, relaxed in VASP, given its energies by single points in our DFT code, corrected for its size, and set against HSE06's band edges", "program": "VASP 6.6.1 for the supercells' structures, with our DFT code for their energies, our DFT code for the band edges and the permittivity, and pydefect 0.10.1 for the correction", "known_error": "This sort of defect wasn't checked systematically, but donors' levels deeper than 0.1 eV were 0.4 eV from measured ones on average, and anion vacancies' 0.6 eV; formation energies were 0.5 eV off for Schottky and Frenkel pairs, nearly all in halides, and a like calculation of neutral oxygen vacancies was 0.8 eV off. All those tests but the oxygen vacancies' had VASP's energies for the supercells, and not our DFT code's. The cells weren't relaxed again in our DFT code, which would usually change the energies only slightly. A capture's relaxation and emission peak are more sensitive to that."}, "notes": ["The remaining notes are on the crystal's structure and ground state.", "The gap in r²SCAN is typically 20 to 30% too narrow, by our tests."], "caution": "Some of these results are doubtful; see the notes after them.", "structure": {"cell": {"a": 6.942, "b": 6.622, "c": 13.954, "beta": 118.42}, "sites": [["Sr", "4e", 0.0188, 0.2457, 0.3935], ["Mg", "4e", 0.4797, 0.0065, 0.115], ["P", "4e", 0.2242, 0.2406, 0.7102], ["P", "4e", 0.2408, 0.7245, 0.9116], ["P", "4e", 0.4366, 0.5172, 0.1195], ["O", "4e", 0.2125, 0.0917, 0.1298], ["O", "4e", 0.2788, 0.55, 0.4502], ["N", "4e", 0.0142, 0.6997, 0.7992], ["N", "4e", 0.2295, 0.5822, 0.0029], ["N", "4e", 0.3243, 0.0239, 0.6971], ["N", "4e", 0.3911, 0.2046, 0.3381], ["N", "4e", 0.4478, 0.6889, 0.8898]], "relaxed_in": "r²SCAN", "starting_structure": "a calculated one from the Materials Project"}, "values": {"host_band_gap_eV": 5.62, "stable_charges": [0, -1], "transition_levels": [{"charges": "0/-1", "above_valence_band_eV": 1.08, "below_conduction_band_eV": 4.53}], "formation_energy_with_fermi_level_at_valence_band_top_eV": {"0": 2.07, "-1": 3.15}, "formation_energy_with_fermi_level_in_mid_gap_eV": 0.34, "growth_for_these_energies": {"favours_the_defect": "most", "chemical_potentials_from_elements_at_0_K_eV": {"N": -1.03, "O": -4.14}, "in_equilibrium_with": ["N₂ gas at 1000 K and 1 bar", "solid SrP₂N₄ from the Materials Project", "solid Mg₄P₆ON₁₂ (structure by analogy)", "solid MgO from the Materials Project"]}, "opposite_growth": {"chemical_potentials_from_elements_at_0_K_eV": {"N": -1.03, "O": -3.75}, "in_equilibrium_with": ["N₂ gas at 1000 K and 1 bar", "elemental P", "solid Sr₃(PO₄)₂ from the Materials Project", "solid Mg₃(PO₄)₂ from the Materials Project"], "adds_to_formation_energy_eV": 0.39}, "unpaired_electrons": {"0": 1, "-1": 0}, "capture_of_a_carrier": {"charge_before": 0, "captures": "electron", "zero_phonon_line_eV": 4.53, "relaxation_energy_eV": 1.09, "mean_phonon_energy_meV": 82, "huang_rhys_factor": 13.3, "classical_barrier_to_nonradiative_capture_eV": 2.71, "emission_peak_if_radiative_eV": 3.44, "emission_width_at_300_K_eV": 0.73}}, "ground_state": {"method": "r²SCAN", "program": "our DFT code", "energy_above_hull_meV_per_atom": 0, "magnetic_order": "none"}, "notes_on_the_results": {"notes": ["Charges from +1 to −1 were calculated, in a supercell of 96 atoms whose images lie 9.6 Å apart. There, at one mean-value k-point, away from Γ, VASP relaxed ten defect structures with PBEsol, and then, with r²SCAN, the best at each charge that the defect held. A relaxation stops, often at its first step in the second functional, once it is predicted to gain under 4 meV more in the first or 8 meV in the second, and that gain is counted. One that runs out of steps may have up to 50 meV left. The size correction (after Kumagai and Oba) uses a static permittivity of 9.3 to 10.6 by axis. Of two sites it is on the one that is lowest at a charge of −1, by 0.30 eV in PBEsol. Its other charges were started only there, and on another site its levels may differ.", "Aligned by the mean electrostatic potential, HSE06's valence-band top lies 0.65 eV below r²SCAN's, and its conduction-band bottom 0.20 eV above r²SCAN's, whose gap is 4.77 eV with the supercell's settings. Unless it is said below, a deep level stays put while those edges move, so its depth changes by that edge's shift.", "The formation energies and levels are from single points in our DFT code with r²SCAN, at the same k-point, on the structures that VASP relaxed: the perfect cell's and the defect's at charges of 0 and −1. The elements' energies are our DFT code's too, as the chemical potentials are. The structures, the spins, the orbitals that decide which states count and the relaxation that follows a capture are VASP's. So are r²SCAN's own gap and band edges above, and the energy by which the perfect crystal traps a carrier, which therefore compares only roughly with the energies here. Any other structure's energy is VASP's, plus the two codes' difference at the nearest of those charges.", "At a charge of −1, it has 1 P at 1.56 Å and 1 Mg at 2.02 Å, where O had 1 P at 1.55 Å and 1 Mg at 2.04 Å. At a charge of 0, with one unpaired electron and 68% of the atoms' spin on one N, it has 1 P at 1.62 Å and 1 Mg at 2.11 Å, where O had 1 P at 1.55 Å and 1 Mg at 2.04 Å.", "At a charge of 0 the defect can capture an electron from the conduction-band bottom, which frees 4.53 eV. The atoms then move, by 2.5 amu^½ Å in mass-weighted distance, and give 1.09 eV to phonons, so the emission peaks at 3.44 eV. Of that relaxation, 0.33 eV is the correction for the cell's size, mostly for the ions' polarisation beyond it. The motion and its forces are only those within the cell. By the forces that set off that motion, the phonons' mean energy is 82 meV, and so the Huang–Rhys factor is 13. That makes the band 0.70 eV wide at half its height in the cold, and 0.73 eV at 300 K. The two states' parabolas cross 2.7 eV up, which is the classical barrier to capture without light. Any error in HSE06's gap passes into these energies. Stiff modes rule the phonons' mean energy, so the Huang–Rhys factor is a lower bound. The electron is taken from its band's edge, though by this method it first traps itself in this crystal, by 0.66 eV, which would lower the zero-phonon line by as much. In our tests in GaN, this method's emission peaks were 0.15 to 0.9 eV too low.", "N₂ and O₂ are taken as no richer than at 1000 K and 1 bar, and all else is at 0 K. With the Fermi level less than 2.46 eV below the conduction-band bottom its energy is below zero, so it would form until it had pushed the Fermi level back.", "Only the nearest neighbours are listed, so longer bonds may be left out. HSE06 often makes so wide a gap too narrow, by a few tenths of an eV or, in the widest, by over 2 eV, so levels may lie further from one edge or both than is given, and one just inside the true gap may be missed. The edges' error also passes into the formation energies of charged states, and of those with a shallow or localised carrier."]}, "run_times": {"this_property": ["Our DFT code, r²SCAN single point (48 atoms, 18 k-points): 12 s on 16 vCPUs (Intel Xeon).", "Our DFT code, HSE06 single point with band energies (48 atoms, 8 k-points, bands at 1 k-point): 92 s on 16 vCPUs (AMD EPYC).", "Our DFT code, r²SCAN single point with band energies (48 atoms, 36 k-points, bands at 4 k-points): 18 s on 16 vCPUs (Intel Xeon).", "Our DFT code, r²SCAN DFPT Γ-point phonons, permittivity and Born charges with their ground state (48 atoms, 18 k-points, further k-points of its own for the field's response): 2.3 min on 16 vCPUs (AMD EPYC).", "pydefect, finite-size charge corrections, 12 runs: 2 to 3 s each on 4 vCPUs (AMD EPYC), summing to 25 s.", "Our DFT code, r²SCAN single point, 3 runs (96 atoms, 1 k-point): from 25 s to 2.2 min (spin-polarised) on 4 vCPUs (Intel Xeon), summing to 4.0 min.", "Its runs, timed or not, include those on the perfect crystal, and any on an element, but not those behind its hull of competing phases."]}}